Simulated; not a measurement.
{"material": "amorphous Si₅₃Al₄₇ oxynitride with 42% N", "family": "silicate glasses and oxynitrides", "design": {"base": "Si", "second": "Al", "second_percent": 47, "third": null, "third_percent": 0, "fourth": null, "fourth_percent": 0, "nitrogen": 42}, "nominal_atomic_percent": {"Al": 19.12, "N": 24.92, "O": 34.41, "Si": 21.56}, "method": "One cell of this glass, which learned potentials quenched from the melt and DFT then relaxed. One cell's values scatter about the glass's. Springs kept the hot anions from pairing. So fast a quench leaves more disorder than a real glass has, and the composition may really crystallise or unmix. VASP then calculated the cells in r²SCAN+rVV10 at one k-point, without spin. A cell counts as relaxed if no force is over 0.15 eV/Å. A learned potential proposes how the ions follow a strain or a field, and directions in which it slides are pinned. That can leave one cell's modulus a fifth too high. The moduli are Voigt's averages, an upper bound. Neighbours are counted within 1.32 times the cation's usual distance to its three nearest anions, and their means are over the cations. The mean bond length averages each kind of bond's median. The formation energy is from the elements' crystals and molecules, whose runs had their own cutoff and k-meshes, with no correction. The electrons' responses are plain r²SCAN's. The spectrum is of independent electrons on a finer mesh, with the empty bands raised by HSE06's shift. Tauc's line is fitted where α is 30,000 to 200,000 per cm, and no gap is given where it ends well below the cells' lowest transitions. The index is at 633 nm, from ε∞ in a finite field, with that spectrum's dispersion.", "check_against_measurements": {"summary": "Against measurements on dense films and bulk glasses of oxides and oxynitrides, this method's mean error, and its root-mean-square error in a change, were: density 1% low and 5% (45 cases); Young's modulus 18% low and 21% (29 cases); index 1% high and 3% (34 cases); dielectric constant κ 3% low and 37% (76 cases); Tauc gap 13% low and 23% (31 cases, and 1 with no value). Over amorphous materials of all sorts, they were 1% high and 2% for 50 bond lengths, and 1% high and 13% for 53 coordination numbers. No formation energy or thermal conductivity was compared.", "properties": {"density": {"bar": "met", "least_change_taken_as_resolved": "12%"}, "Young's modulus": {"bar": "missed, with an error in a change of 21% (23% among films), against a bar of 11% and 64% for predicting no change", "least_change_taken_as_resolved": "26%"}, "refractive index": {"bar": "missed, with an error in a change of 4.1% among films, against a bar of 3.5% and 19% for predicting no change", "least_change_taken_as_resolved": "7%"}, "dielectric constant κ": {"bar": "missed, with an error in a change of 37% (45% among films), against a bar of 15% and 90% for predicting no change", "least_change_taken_as_resolved": "45%"}, "Tauc gap": {"bar": "missed, with an error in a change of 23%, against a bar of 9% and 39% for predicting no change", "least_change_taken_as_resolved": "26%"}, "mean bond length": {"bar": "missed, with an error in a change of 2.7% among films, against a bar of 2% and 22% for predicting no change", "least_change_taken_as_resolved": "4%"}, "mean coordination number": {"bar": "missed, with an error in a change of 13% (15% among films), against a bar of 10% and 69% for predicting no change", "least_change_taken_as_resolved": "17%"}}}, "atoms_in_the_cell": {"Al": 19, "N": 25, "O": 35, "Si": 22}, "density_g_per_cm3": 2.74, "youngs_modulus_gpa": 153.155, "mean_coordination": 4.049, "mean_bond_length_angstrom": 1.759, "formation_energy_ev_per_atom": -2.196, "static_dielectric_constant": 6.277, "refractive_index": 1.742, "tauc_gap_ev": 5.256, "bulk_modulus_gpa": 109.092, "shear_modulus_gpa": 60.487, "electronic_dielectric_constant": 2.973, "hse06_gap_between_levels_at_gamma_ev": 4.714, "failures": [], "structure_from_the_learned_potential": {"cubic_cell_side_angstrom": 10.748, "positions_angstrom": {"Al": [[4.324, 4.392, 10.621], [1.752, 6.897, 3.337], [2.505, 4.437, 8.688], [0.366, 6.668, 0.576], [8.265, 10.144, 0.111], [7.708, 4.465, 7.032], [10.706, 0.755, 9.337], [7.667, 10.033, 5.521], [7.155, 2.221, 10.522], [3.704, 7.625, 9.396], [8.592, 9.065, 2.972], [0.619, 7.741, 6.217], [5.368, 8.145, 6.525], [5.001, 0.234, 6.232], [9.634, 0.662, 3.591], [2.451, 10.124, 0.126], [8.9, 8.406, 7.231], [6.119, 3.986, 1.707], [6.702, 0.647, 2.492]], "N": [[1.189, 9.761, 6.128], [4.109, 9.422, 6.045], [5.154, 10.32, 2.174], [6.687, 0.033, 6.771], [5.899, 4.426, 7.678], [4.79, 6.381, 6.236], [3.873, 5.689, 9.213], [10.298, 4.031, 1.852], [5.755, 7.485, 1.662], [9.189, 9.12, 1.257], [5.4, 7.659, 8.413], [9.009, 5.416, 8.023], [9.483, 6.025, 0.1], [5.025, 3.75, 5.081], [10.199, 1.323, 5.167], [7.414, 5.463, 5.467], [4.515, 4.897, 1.613], [8.575, 3.196, 0.275], [8.073, 2.612, 6.856], [0.461, 2.015, 10.557], [7.854, 10.616, 3.733], [8.041, 7.447, 3.519], [7.235, 8.259, 6.067], [7.506, 5.142, 1.945], [3.827, 8.851, 0.034]], "O": [[2.441, 8.08, 8.28], [10.417, 3.773, 6.479], [1.968, 3.071, 1.738], [9.754, 1.368, 2.056], [7.301, 0.748, 0.843], [10.605, 8.314, 7.878], [3.703, 1.904, 3.035], [0.804, 6.095, 6.717], [8.252, 7.93, 8.87], [3.006, 1.001, 0.309], [1.901, 7.813, 4.871], [10.314, 9.698, 3.446], [9.206, 10.72, 9.567], [6.604, 9.093, 10.567], [5.162, 1.899, 7.058], [2.941, 3.376, 10.086], [1.301, 10.232, 9.337], [1.266, 10.0, 1.381], [5.066, 0.907, 4.56], [6.208, 2.486, 2.845], [0.491, 7.588, 2.206], [1.609, 5.518, 0.88], [9.573, 7.425, 5.768], [0.848, 7.932, 10.299], [5.623, 6.101, 3.637], [7.008, 6.255, 9.928], [9.258, 9.972, 6.413], [3.297, 7.291, 2.703], [2.817, 10.192, 3.853], [10.587, 1.216, 7.547], [1.477, 5.198, 3.459], [0.808, 4.586, 8.762], [6.828, 1.497, 9.041], [5.777, 3.292, 0.107], [3.225, 3.702, 7.268]], "Si": [[2.072, 2.303, 0.308], [4.731, 3.471, 6.823], [8.07, 7.017, 5.171], [10.687, 0.075, 6.235], [4.939, 2.501, 3.938], [5.197, 9.0, 1.017], [5.714, 5.401, 5.176], [10.027, 2.537, 0.973], [9.714, 2.34, 6.458], [6.694, 7.814, 9.488], [4.019, 0.282, 3.215], [6.981, 6.613, 2.549], [1.187, 4.457, 2.054], [4.518, 6.409, 2.282], [6.905, 1.517, 7.478], [5.033, 5.916, 7.894], [1.073, 8.642, 8.901], [2.585, 9.339, 5.265], [0.027, 9.185, 1.9], [8.918, 4.703, 1.067], [8.617, 6.213, 9.444], [10.655, 5.034, 7.508]]}}, "structure_relaxed_by_dft": {"cubic_cell_side_angstrom": 10.734, "positions_angstrom": {"Al": [[4.317, 4.382, 10.613], [1.752, 6.888, 3.335], [2.493, 4.428, 8.684], [0.378, 6.65, 0.572], [8.249, 10.131, 0.106], [7.692, 4.456, 7.017], [10.692, 0.748, 9.326], [7.657, 10.021, 5.516], [7.137, 2.211, 10.506], [3.69, 7.615, 9.384], [8.578, 9.067, 2.966], [0.616, 7.728, 6.206], [5.368, 8.139, 6.518], [4.99, 0.241, 6.229], [9.624, 0.663, 3.584], [2.444, 10.106, 0.123], [8.889, 8.393, 7.221], [6.123, 3.98, 1.701], [6.692, 0.656, 2.489]], "N": [[1.188, 9.74, 6.137], [4.109, 9.412, 6.028], [5.147, 10.311, 2.176], [6.674, 0.018, 6.773], [5.889, 4.424, 7.668], [4.793, 6.38, 6.228], [3.859, 5.682, 9.206], [10.293, 4.028, 1.843], [5.751, 7.484, 1.65], [9.178, 9.108, 1.251], [5.391, 7.645, 8.405], [8.995, 5.413, 8.007], [9.474, 6.024, 0.1], [5.013, 3.752, 5.078], [10.19, 1.326, 5.158], [7.405, 5.449, 5.448], [4.513, 4.891, 1.616], [8.562, 3.191, 0.271], [8.059, 2.605, 6.842], [0.466, 2.01, 10.541], [7.843, 10.611, 3.734], [8.036, 7.449, 3.513], [7.233, 8.241, 6.064], [7.505, 5.137, 1.946], [3.816, 8.842, 0.025]], "O": [[2.447, 8.077, 8.248], [10.411, 3.765, 6.481], [1.964, 3.052, 1.743], [9.757, 1.371, 2.054], [7.294, 0.746, 0.844], [10.588, 8.295, 7.868], [3.687, 1.907, 3.033], [0.819, 6.087, 6.722], [8.239, 7.928, 8.859], [3.015, 0.991, 0.313], [1.894, 7.806, 4.861], [10.298, 9.683, 3.446], [9.187, 10.704, 9.543], [6.598, 9.088, 10.552], [5.151, 1.896, 7.046], [2.938, 3.365, 10.074], [1.298, 10.217, 9.325], [1.261, 9.984, 1.376], [5.052, 0.909, 4.553], [6.202, 2.491, 2.842], [0.489, 7.567, 2.2], [1.62, 5.504, 0.887], [9.569, 7.41, 5.755], [0.864, 7.907, 10.274], [5.617, 6.107, 3.626], [6.996, 6.24, 9.91], [9.248, 9.957, 6.402], [3.293, 7.292, 2.696], [2.79, 10.192, 3.85], [10.573, 1.216, 7.542], [1.492, 5.187, 3.468], [0.796, 4.583, 8.775], [6.804, 1.484, 9.031], [5.768, 3.291, 0.103], [3.213, 3.703, 7.263]], "Si": [[2.074, 2.292, 0.31], [4.721, 3.466, 6.817], [8.065, 7.003, 5.158], [10.675, 0.076, 6.224], [4.926, 2.51, 3.93], [5.179, 8.996, 1.013], [5.704, 5.401, 5.161], [10.018, 2.534, 0.966], [9.703, 2.334, 6.449], [6.678, 7.806, 9.479], [4.001, 0.283, 3.207], [6.984, 6.616, 2.535], [1.194, 4.443, 2.065], [4.515, 6.406, 2.276], [6.898, 1.504, 7.47], [5.018, 5.908, 7.886], [1.076, 8.627, 8.877], [2.58, 9.329, 5.263], [0.024, 9.165, 1.899], [8.91, 4.697, 1.066], [8.608, 6.207, 9.434], [10.644, 5.028, 7.506]]}}, "run_times": ["melt and quench on the learned potential PET-MAD-S 1.6 (with VASP's single points, to correct its pressure), 6 runs (101 to 103 atoms): 5,475 to 7,257 s each on 4 vCPUs (AMD EPYC).", "r²SCAN+rVV10 relaxation in VASP, 6 runs (101 to 103 atoms): 168 to 335 s each on 16 vCPUs (AMD EPYC, Intel Xeon).", "r²SCAN response to a field in VASP, 4 runs (101 to 103 atoms): 569 to 1,270 s each on 16 vCPUs (AMD EPYC, Intel Xeon).", "r²SCAN+rVV10 force constants in VASP, 4 runs (101 to 103 atoms): 338 to 542 s each on 16 vCPUs (AMD EPYC).", "r²SCAN+rVV10 elastic constants in VASP, 6 runs (101 to 103 atoms): 582 to 797 s each on 16 vCPUs (AMD EPYC, Intel Xeon).", "HSE06 levels in VASP, 4 runs (101 to 103 atoms): 89 to 155 s each on 16 vCPUs (AMD EPYC).", "r²SCAN optical spectrum in VASP, 4 runs (101 to 103 atoms): 279 to 643 s each on 16 vCPUs (AMD EPYC, Intel Xeon)."]}